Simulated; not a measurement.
{"formula": "LaCe3Pm2N6", "space_group": "C2/m", "property": "band gap", "method": {"name": "HSE06, without phonons or spin–orbit coupling", "program": "our DFT code", "known_error": "In our tests HSE06 left no gap in two magnets that are measured to have one of about 1 eV or more."}, "notes": ["The calculation keeps the crystal's symmetry, so it could miss a gap that needs orbitals or charges to order, or atoms to pair.", "The remaining notes are on the crystal's structure and ground state.", "Pm is calculated as trivalent, with its 4f electrons held in the core, so their moment and levels are left out. Its PAW file is pslibrary's, regenerated with an added f projector that was set by agreement with VASP.", "r²SCAN leaves the 4f electron of trivalent Ce at the Fermi level, which can make an insulator a metal. A partly filled 4f shell has several states in r²SCAN, and a calculation can end in one that is up to 0.1 eV per atom above the lowest.", "r²SCAN can give a metal moments that are too large, or that the real one lacks, and can choose the wrong order."], "caution": "The crystal's structure or ground state is in some doubt; see the notes after the results.", "values": {"band_gap_eV": 0.0, "sizes_of_the_largest_moments_within_atomic_spheres_μB": {"Ce": 0.78}}, "structure": {"cell": {"a": 6.261, "b": 10.844, "c": 6.26, "beta": 109.44}, "sites": [["La", "2a", 0, 0, 0], ["Ce", "2d", 0, 0.5, 0.5], ["Ce", "4h", 0, 0.1675, 0.5], ["Pm", "4g", 0, 0.3335, 0], ["N", "4i", 0.2535, 0, 0.7393], ["N", "8j", 0.2427, 0.33, 0.7381]], "relaxed_in": "r²SCAN", "starting_structure": "a calculated one from the Alexandria database"}, "ground_state": {"method": "r²SCAN", "program": "our DFT code", "energy_above_hull_meV_per_atom": 3, "band_gap_eV": 0.0, "magnetic_order_without_the_4f_moments_of_Pm": "antiferromagnetic", "kind_of_order_is_decided_in_this_method": false}, "notes_on_the_results": {"notes": ["The remaining notes are on the crystal's structure and ground state.", "The magnetic order is undecided, since the lowest states are too close to rank with confidence."]}, "run_times": {"this_property": ["Our DFT code, HSE06 single point with band energies, 2 runs (24 atoms, 45 k-points, bands at 11 k-points, spin-polarised): 35 to 41 min each on 32 vCPUs (Intel Xeon).", "Our DFT code, PBEsol+U single point, 2 runs (24 atoms, 9 k-points, spin-polarised): 29 to 38 s each on 4 vCPUs (Intel Xeon).", "Our DFT code, PBEsol+U search for the lowest filling of the orbitals (24 atoms, 9 k-points, spin-polarised, light settings): 76 s on 4 vCPUs (Intel Xeon).", "Together these used 41 vCPU-hours."]}}